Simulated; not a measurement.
{"formula": "PtB", "space_group": "R-3m", "property": "Bader charges", "method": {"name": "r²SCAN, with Bader's analysis of the density", "program": "our DFT code", "known_error": "In our tests on over 100 crystals, our DFT code's and VASP's mean charges of an element differed by 0.01 e in the median, and by about 0.3 e at most, in perchlorates, where our DFT code's match a calculation with all the electrons."}, "notes": ["A Bader charge is not an oxidation state: in a salt it's usually smaller, and in an alloy it also counts how the atoms share the space.", "Our own script averages the atoms' charges, and gives any maximum of the density on a bond between two like atoms of a non-metal or metalloid to those atoms.", "Electrons between the atoms, as in an electride, count as an atom's unless the density has a maximum there.", "The values leave out spin–orbit coupling."], "values": {"mean_charges_e": {"Pt": -0.51, "B": 0.51}, "mean_basin_volumes_Å3": {"Pt": 17.5, "B": 5.8}}, "structure": {"cell": {"a": 3.079, "c": 17.012}, "sites": [["Pt", "6c", 0, 0, 0.2363], ["B", "6c", 0, 0, 0.362]], "relaxed_in": "r²SCAN", "starting_structure": "a calculated one from the Open Quantum Materials Database"}, "ground_state": {"method": "r²SCAN", "program": "our DFT code", "energy_above_hull_meV_per_atom": 13, "magnetic_order": "none"}, "run_times": {"this_property": ["Our DFT code, r²SCAN single point with Bader charges (4 atoms, 5,324 k-points): 20 s on 4 vCPUs (AMD EPYC)."]}}